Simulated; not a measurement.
{"formula": "Ir3Zn", "space_group": "I4/mmm", "property": "Bader charges", "method": {"name": "r²SCAN, with Bader's analysis of the density", "program": "our DFT code", "known_error": "In our tests on over 100 crystals, our DFT code's and VASP's mean charges of an element differed by 0.01 e in the median, and by about 0.3 e at most, in perchlorates, where our DFT code's match a calculation with all the electrons."}, "notes": ["Sites are numbered by element in the order of the structure's list, and are given only where an element's atoms differ by 0.05 e or more.", "A Bader charge is not an oxidation state: in a salt it's usually smaller, and in an alloy it also counts how the atoms share the space.", "Our own script averages the atoms' charges, and gives any maximum of the density on a bond between two like atoms of a non-metal or metalloid to those atoms.", "Electrons between the atoms, as in an electride, count as an atom's unless the density has a maximum there.", "The values leave out spin–orbit coupling."], "values": {"mean_charges_e": {"Ir": -0.23, "Zn": 0.68}, "charges_of_unlike_sites_e": {"Ir1": -0.15, "Ir2": -0.26}, "mean_basin_volumes_Å3": {"Ir": 15.5, "Zn": 9.3}}, "structure": {"cell": {"a": 3.839, "c": 7.585}, "sites": [["Ir", "2a", 0, 0, 0], ["Ir", "4d", 0, 0.5, 0.25], ["Zn", "2b", 0, 0, 0.5]], "relaxed_in": "r²SCAN", "starting_structure": "a calculated one from the Alexandria database"}, "ground_state": {"method": "r²SCAN", "program": "our DFT code", "energy_above_hull_meV_per_atom": 41, "magnetic_order": "none"}, "notes_on_the_results": {"notes": ["The remaining notes are on the crystal's structure and ground state.", "The crystal lies 41 meV per atom above another structure of this formula, one from OQMD in space group Imm2."]}, "run_times": {"this_property": ["Our DFT code, r²SCAN single point with Bader charges (4 atoms, 3,888 k-points): 14 s on 4 vCPUs (AMD EPYC)."]}}